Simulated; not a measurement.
{"step": "Si2H6* → SiH3SiH2* + H*", "covered_by": "Si*, 12 in the cell, or 9.6 a nm²", "face": "tetragonal WSi₂(112)", "about": "Part of a network of reactions for the thermal atomic layer deposition of WSi2 on itself. The slab was cut from the crystal at rev-vdW-DF2's lattice (a = 3.226, c = 7.858 Å), and is 8.4 Å thick, with its lowest 57% of atoms held and Si outermost. In rev-vdW-DF2 it had the lowest surface energy of 19 endings of 9 low-index faces that aren't polar, each in its smallest cell, at chemical potentials midway between those of the film's equilibria with its two neighbouring solids. In rev-vdW-DF2's tests of this slab with Cl, CO and an adatom, a finer k-mesh than the energies' moved an energy of adsorption by up to 0.005 eV (0.3%), a wider cell (where the site was the same) by 0.04 eV (2.4%), and more held layers by 0.09 eV (5.5%), where the percentages are of those energies' mean size. Its outer atoms shift off their symmetric places, in patterns that lie within 0.02 eV a cell of one another. The film is taken to be this form of the crystal, though it may grow in another, or be amorphous.", "method": "Plane-wave PAW DFT in our DFT code. rev-vdW-DF2 made the structures and vibrations, from starts that learned potentials proposed, and r²SCAN+rVV10, optB88-vdW and RPBE are single points on those structures. optB88-vdW is close kin to rev-vdW-DF2, so their agreement shows little. RPBE has no dispersion, so it binds large fragments too weakly, to the slab and to each other. A star marks what is adsorbed. Energies are electronic, with no zero-point energy unless they say so. PET-MAD ran with D3 dispersion. The slab is W24Si60, with its lowest 48 atoms held, in a cell of 1.24 nm² by 27.5 Å, with a dipole correction. Its k-mesh is 2×2 shifted for structures and 3×3 for energies, which are extrapolated from a Gaussian smearing of 0.2 eV. Each energy had a search for lower electronic states. rev-vdW-DF2's also tested for a magnet, and the other methods have spin only where it found one. In a bond or a structure the slab's atoms are marked (s) and the layer's (l), and z is from the slab's highest atom under the layer alone. Atoms count as bonded within 1.22 times the sum of their covalent radii plus 0.1 Å, and hollows of different stacking aren't told apart. Wavenumbers are with the slab held still, so by the reduced mass the stretch of a bond to one of its atoms is too low, by up to about half where that atom is much the lighter. The layer is held still too, so the stretch of a heavy atom's bond to one of its light atoms can be several times too low. The layer serves as the surface. Its atoms stay near their places in the lowest arrangement found in which all touch the slab, and none of the slab's moves by over about 1.8 Å. Each energy is taken against that layer alone. Whatever the equation names is added to the whole layer. Whether such a layer would form, or last at a process's temperature, isn't tested here. Each reactant and product is at its lowest found, in a cell of its own with the whole layer. But Si2H6* was sought by landing the free molecule, so a lower form may lie behind a barrier. A path may pass through such a form, and the values still count from the given one.", "the_layer_alone_in_rev-vdW-DF2": {"copies_by_their_bonds": {"Si to 1 Si": 4, "Si to 2 Si and 1 W": 3, "Si to 2 Si": 2, "Si to 3 Si and 1 W": 2, "Si to 1 Si and 1 W": 1}, "contacts_of_bonding_length_between_copies": {"Si–Si": 17}, "it_rebuilds_the_face": "It moves atoms of the slab by up to about 0.8 Å."}, "search": "The learned potential PET-MAD began 18 scans and 40 guesses with the bonds half made, and refined the lowest. DFT tried 3 of its lowest paths, and a lower one may exist. Moves between sites are taken to be faster than the step.", "known_errors": ["Against 15 barriers of small molecules on Ru, Rh, Ir and NiAl, derived from measurements (three are those of functionals that match molecular beams, one of them RPBE), the mean absolute error was 0.41 eV (46% of the mean size) in rev-vdW-DF2, 0.50 (55%) in r²SCAN+rVV10, 0.35 (39%) in optB88-vdW and 0.16 (18%) in RPBE. On average rev-vdW-DF2 put the 7 from the gas 0.56 eV (77%) too low, the 5 splittings on the surface 0.29 eV (31%) too low and the 3 recombinations 0.28 eV (22%) too high. In rev-vdW-DF2, 29 differences between them of over 0.2 eV (0.87 on average) were 58% off, and 86% had the right sign. So rev-vdW-DF2 missed our pass mark (0.2 eV and 25%, with differences under 50% off and 85% right in sign). RPBE met it. Trends between faces are barely tested. No measured case had a halogen, a precursor or a large ligand, or was on Mo or a silicide.", "That check is of clean faces. Among spectators only two values were checked, water's binding among O on Ru and CO's barrier to burning among O on Rh (with 0.44 of a layer, against the measured 0.5), and the mean absolute error was 0.18 eV (20% of the mean size) in rev-vdW-DF2, 0.33 (37%) in r²SCAN+rVV10, 0.18 (21%) in optB88-vdW and 0.27 (30%) in RPBE. These are too few for a pass.", "A lower arrangement may exist. A fragment that is no step's reactant has seldom had such a start.", "Of 161 random states and tops on covered faces, a search twice as long from another seed found one lower by over 0.1 eV for 29 (18%), by 1.12 eV at most, and only a higher one for 25. It found one for 1 of the 2 that had none.", "In 14 random cases with no spin in the narrower cells, VASP's r²SCAN+rVV10 gave the saddles' heights over their two ends within 0.008 eV of this program's on average (1.0% of their mean size), and 0.04 eV at worst."], "outcome": "The top is a saddle that was converged on DFT's forces, with a negative curvature along its mode. DFT relaxations from its two sides gave the structures before and after it. Those could stop at 0.05 eV/Å, so either may be a shelf and no true minimum.", "top_above_the_reactants_eV": {"covered": {"rev-vdW-DF2": 0.27, "r²SCAN+rVV10": 0.26, "optB88-vdW": 0.52, "RPBE": 0.21, "range": "0.31 eV, 98% of their mean size (0.26 eV without RPBE)"}, "clean": {"rev-vdW-DF2": 0.28, "r²SCAN+rVV10": 0.3, "optB88-vdW": 0.38, "RPBE": 0.4}}, "top_above_the_free_molecule_eV": {"covered": {"rev-vdW-DF2": -0.4, "r²SCAN+rVV10": -0.46, "optB88-vdW": -0.19, "RPBE": 0.53, "range": "0.99 eV, 251% of their mean size (0.27 eV without RPBE)", "signs": "differ, but only by RPBE's"}, "clean": {"rev-vdW-DF2": -0.11, "r²SCAN+rVV10": -0.08, "optB88-vdW": -0.09, "RPBE": 0.61}}, "top_above_the_products_eV": {"covered": {"rev-vdW-DF2": 1.03, "r²SCAN+rVV10": 1.38, "optB88-vdW": 1.17, "RPBE": 1.12, "range": "0.35 eV, 30% of their mean size (0.35 eV without RPBE)"}, "clean": {"rev-vdW-DF2": 1.53, "r²SCAN+rVV10": 1.74, "optB88-vdW": 1.6, "RPBE": 1.66}}, "reaction_energy_eV": {"covered": {"rev-vdW-DF2": -0.75, "r²SCAN+rVV10": -1.12, "optB88-vdW": -0.65, "RPBE": -0.9, "range": "0.47 eV, 55% of their mean size (0.47 eV without RPBE)", "signs": "agree"}, "clean": {"rev-vdW-DF2": -1.25, "r²SCAN+rVV10": -1.44, "optB88-vdW": -1.22, "RPBE": -1.25}}, "rise_of_the_top_from_the_clean_face_eV": {"rev-vdW-DF2": -0.29, "r²SCAN+rVV10": -0.38, "optB88-vdW": -0.1, "RPBE": -0.08, "range": "0.30 eV, 141% of their mean size (0.28 eV without RPBE)", "signs": "agree"}, "rates": {"about": "By transition-state theory, at kT/h over the highest in free energy of the top and the two sides, with no tunnelling, diffusion or count of equivalent paths. Where two fragments meet, a constant is per site, and is to be multiplied by both coverages. The adsorbate's atoms vibrate harmonically on a rigid slab, with imaginary modes and those under 50 cm⁻¹ raised to that, which understates the entropy of what is loosely bound. They leave out the layer's own vibrations and the entropy of its arrangements.", "°C": [200, 300, 400], "forward": {"rev-vdW-DF2_zero_point_change_to_the_top_eV": -0.07, "rev-vdW-DF2_prefactor_over_the_top_at_300_°C_per_s": "3.2e+11", "log10_rate_constant_per_s": {"rev-vdW-DF2": [9.3, 9.7, 10.0], "r²SCAN+rVV10": [9.4, 9.8, 10.0], "optB88-vdW": [6.7, 7.5, 8.1], "RPBE": [9.9, 10.2, 10.4], "range": [3.2, 2.7, 2.3], "range_without_RPBE": [2.7, 2.3, 1.9]}}, "backward": {"rev-vdW-DF2_zero_point_change_to_the_top_eV": -0.06, "rev-vdW-DF2_prefactor_over_the_top_at_300_°C_per_s": "3.8e+12", "log10_rate_constant_per_s": {"rev-vdW-DF2": [2.3, 4.1, 5.4], "r²SCAN+rVV10": [-1.5, 1.0, 2.7], "optB88-vdW": [0.8, 2.9, 4.4], "RPBE": [1.4, 3.3, 4.7], "range": [3.8, 3.1, 2.7], "range_without_RPBE": [3.8, 3.1, 2.7]}}, "from_the_gas": {"about": "Of an ideal gas that is trapped at every collision, and then either leaves or takes this step, on 15 sites a nm².", "collisions_per_site_and_s_at_10_Pa": [10000.0, 9300.0, 8600.0], "log10_chance_per_collision": {"rev-vdW-DF2": [-0.1, -0.3, -0.6], "r²SCAN+rVV10": [0.0, -0.1, -0.3], "optB88-vdW": [-1.6, -1.8, -2.0], "RPBE": [-9.1, -8.1, -7.4], "range": [9.1, 8.0, 7.1], "range_without_RPBE": [1.6, 1.7, 1.7]}}}, "in_rev-vdW-DF2": {"apart": {"Si2H6*": "no bond to the slab", "H*": "H to 1 Si", "SiH3SiH2*": "Si to 1 Si"}, "along_the_path": {"before": {"eV_against_the_top_on_the_structures_mesh": -0.27, "parting_Si1–H3_Å": 1.51, "bonded": "no bond to the slab"}, "top": {"eV_against_the_top_on_the_structures_mesh": 0.0, "parting_Si1–H3_Å": 1.67, "bonded": "Si to 1 Si; H to 1 Si"}, "after": {"eV_against_the_top_on_the_structures_mesh": -0.8, "parting_Si1–H3_Å": 3.07, "bonded": "Si to 1 Si; H to 1 Si"}}, "at_the_top": {"bonds_to_the_slab_Å": {"Si1–Si(s)": [2.81], "H3–Si(l)": [1.77]}, "own_bonds_Å": {"Si1–H2": 1.51, "Si1–H3": 1.67, "Si1–H4": 1.51, "Si1–Si5": 2.35, "Si5–H6": 1.5, "Si5–H7": 1.49, "Si5–H8": 1.5}, "bader_charge_e": -0.25, "bader_charges_e": {"Si1": 1.56, "H2": -0.65, "H3": -0.55, "H4": -0.62, "Si5": 1.94, "H6": -0.64, "H7": -0.64, "H8": -0.66}, "work_function_eV": {"the_layer_alone": 4.85, "with_it": 4.79}, "wavenumbers_cm-1": "172i 65 82 105 131 180 293 373 393 436 541 603 682 809 812 874 888 894 1258 2030 2054 2087 2125 2154", "structure_Å": "Si1 0.00 0.00 2.34; H2 -0.33 1.20 1.50; H3 1.59 -0.44 2.10; H4 0.43 0.60 3.67; Si5 -1.91 -1.21 2.99; H6 -2.88 -0.27 3.64; H7 -1.53 -2.27 3.97; H8 -2.59 -1.87 1.82; Si(s) 0.36 -1.44 -0.04; Si(l) 2.90 -0.93 1.02"}}, "notes": ["Si2H6* is taken as it lands from the gas, with no full bond from its Si to the slab. A form with one may be much lower, and may be the one in which it lands on another face.", "In RPBE the reactant lies above the free molecule at this structure, so barriers and rates from that state mean little there."], "doubts": ["Some of these results are doubtful; see the notes after them."], "notes_on_the_results": {"doubts": ["Si2H6* moves distant atoms of the slab or the layer by up to 0.5 Å, so its energy may include a change of the face itself.", "H* moves distant atoms of the slab or the layer by up to 0.43 Å, so its energy may include a change of the face itself.", "SiH3SiH2* moves distant atoms of the slab or the layer by up to 0.45 Å, so its energy may include a change of the face itself.", "The top moves distant atoms of the slab or the layer by up to 0.65 Å, so its energy may include a change of the face itself."]}, "run_times": ["a search for a fragment's layers with the learned potential PET-MAD (113 atoms): 3,032 s on 16 vCPUs (AMD EPYC).", "anneals by molecular dynamics, and relaxations with a learned potential, and not DFT (96 atoms): 96 s on one shared H100.", "relaxations with a learned potential, and not DFT (96 atoms): 2 s on one shared H100.", "rev-vdW-DF2 relaxation of a slab in our DFT code, 5 runs (96 atoms): 62 to 189 s each on 16 vCPUs (AMD EPYC).", "rev-vdW-DF2 single point on a slab in our DFT code, with a search for lower electronic states, 4 runs (96 to 104 atoms): 27 to 336 s each on 16 vCPUs (AMD EPYC, Intel Xeon).", "a search for a fragment's poses with the learned potential PET-MAD (104 atoms): 329 s on 16 vCPUs (Intel Xeon).", "a search for a step's saddles with the learned potential PET-MAD (104 atoms): 1,138 s on 16 vCPUs (AMD EPYC).", "rev-vdW-DF2 search for a saddle and its ends in our DFT code, with the learned potential PET-MAD choosing the steps (104 atoms): 1,157 s on 16 vCPUs (AMD EPYC).", "r²SCAN+rVV10 single point on a slab in our DFT code, with a search for lower electronic states, 2 runs (96 to 104 atoms): 143 to 176 s each on 16 vCPUs (AMD EPYC).", "optB88-vdW single point on a slab in our DFT code, with a search for lower electronic states, 2 runs (96 to 104 atoms): 40 to 101 s each on 16 vCPUs (AMD EPYC, Intel Xeon).", "RPBE single point on a slab in our DFT code, with a search for lower electronic states, 2 runs (96 to 104 atoms): 36 to 116 s each on 16 vCPUs (AMD EPYC, Intel Xeon).", "rev-vdW-DF2 force constants of an adsorbate by finite differences in our DFT code, 2 runs (104 atoms): 309 to 360 s each on 16 vCPUs (AMD EPYC)."]}